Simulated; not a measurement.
{"formula": "SmBO3", "space_group": "P-1", "property": "point defect", "of": {"defect": "Zr on Sm's site", "site": ["Sm", "2i", 0.4377, 0.2178, 0.8133]}, "method": {"name": "HSE06 supercell at one k-point, with the atoms held where r²SCAN left them after a search in PBEsol, and corrected for its size", "program": "VASP 6.6.1, with our DFT code for the band gap and the permittivities, and pydefect 0.10.1 for the correction"}, "notes": ["Where Zr has a partly filled d or f shell, its levels are less sure, since its structures and spins come from semilocal functionals, and a hybrid too can misplace such a shell.", "Each charge's spin was chosen at a k-point that splits degenerate levels, and in PBEsol unless another came close there, so a higher one may be the true one. Only the nearest neighbours are listed, so longer bonds may be left out.", "The remaining notes are on the crystal's structure and ground state.", "A measured crystal that otherwise matches it is reported with a distortion to a lower symmetry, which the calculated one lacks.", "A real form can lie above another if it is made at high pressure or temperature. DFT can also misrank two forms, as r²SCAN puts rutile above anatase, and hcp Co above bcc.", "Sm is calculated as trivalent, with its 4f electrons held in the core, so their moment and levels are left out. Its PAW file is pslibrary's, regenerated with an added f projector that was set by agreement with VASP.", "Sm's empty 4f level may really lie below the conduction band, and narrow the gap.", "The gap in r²SCAN is usually too narrow, unless a real 4f level lies inside it."], "caution": "Some of these results are doubtful; see the notes after them.", "structure": {"cell": {"a": 6.234, "b": 6.487, "c": 6.492, "alpha": 93.09, "beta": 107.91, "gamma": 107.44}, "sites": [["Sm", "2i", 0.0589, 0.3455, 0.271], ["Sm", "2i", 0.4377, 0.2178, 0.8133], ["B", "2i", 0.0228, 0.7861, 0.2405], ["B", "2i", 0.4905, 0.2712, 0.2763], ["O", "2i", 0.0304, 0.0261, 0.7706], ["O", "2i", 0.0891, 0.3636, 0.6464], ["O", "2i", 0.1499, 0.717, 0.1281], ["O", "2i", 0.3752, 0.3845, 0.1279], ["O", "2i", 0.3781, 0.8343, 0.7971], ["O", "2i", 0.4541, 0.2661, 0.4708]], "relaxed_in": "r²SCAN", "starting_structure": "a measured one from the Crystallography Open Database"}, "values": {"host_band_gap_eV": 6.97, "stable_charges": null, "transition_levels": [{"charges": "+1/0", "above_valence_band_eV": 4.92, "below_conduction_band_eV": 2.04}, {"charges": "0/-3", "above_valence_band_eV": null, "below_conduction_band_eV": null}]}, "ground_state": {"method": "r²SCAN", "program": "our DFT code", "energy_above_hull_meV_per_atom": 10, "magnetic_order_without_4f_moments": "none"}, "notes_on_the_results": {"notes": ["Charges from +1 to −3 were calculated, in a supercell of 100 atoms whose images lie 10.3 Å apart. There, at one mean-value k-point, away from Γ, VASP relaxed 23 defect structures with PBEsol, and then, with r²SCAN, the best at each charge that the defect held. A relaxation stops, often at its first step in the second functional, once it is predicted to gain under 4 meV more in the first or 8 meV in the second, and that gain is counted. One that runs out of steps may have up to 50 meV left. The size correction (after Kumagai and Oba) uses a static permittivity of 9.7 to 14.3 by axis. Of two sites it is on the one that is lowest at a charge of +1, by 0.29 eV in PBEsol. Its other charges were started only there, and on another site its levels may differ.", "VASP then ran HSE06 on five of the defect's structures and on the perfect cell, with the atoms held. Those are the states that were stable in r²SCAN or might become so, with any other spin that lay lowest in PBEsol but that neither of the two could hold, and the hybrid hasn't tested any other charge. The valence-band top is the perfect cell's highest level, moved by r²SCAN's step from its k-point to the true top, and the gap of 7.0 eV is HSE06's by our DFT code. The 4f electrons of Sm are held in the core, so any band edge, level or trapping that they would bring is left out.", "The study in r²SCAN has these doubts. The closed shell at a charge of −1 came out unstable beside a stable open one, from whose structure it wasn't started. So a lower form or spin of it may have been missed, and its energy and levels aren't settled. The hybrid ran only on its structures, so a level beside a charge of −1 isn't settled here either.", "As the Fermi level rises through the gap, the defect's charge seems to go from +1 to 0, then −3. (+1/0) lies 4.92 eV above the valence-band top and 2.04 eV below the conduction-band bottom. (0/−3) isn't settled, and came out 5.99 eV above the valence-band top and 0.97 eV below the conduction-band bottom. It takes more than one electron at once (negative U), and there the charge −1 lies 0.36 eV higher and −2 lies 0.05 eV higher.", "Counting from the valence-band top, the study from r²SCAN's energies, in the same gap, has (+1/0) at 4.99 eV; (0/−2) at 6.01 eV; (−2/−3) at 6.02 eV. Not all of that study's levels are settled.", "At a charge of +1, it has 8 O at 2.11 to 2.54 Å and 1 B at 2.70 Å, where Sm had 8 O at 2.29 to 2.59 Å and 1 B at 2.78 Å. At a charge of 0, with one unpaired electron and 93% of the atoms' spin on one Zr, it has 8 O at 2.21 to 2.52 Å and 1 B at 2.74 Å, where Sm had 8 O at 2.29 to 2.59 Å and 1 B at 2.78 Å. At a charge of −3, it has 5 O at 2.10 to 2.41 Å and 2 B at 2.39 to 2.43 Å, where Sm had 8 O at 2.29 to 2.59 Å and 1 B at 2.78 Å (of which 3 O are now 2.94 to 3.50 Å away), and lies 0.9 Å off the site, and one O atom has moved 0.9 Å off its site.", "HSE06 often makes so wide a gap too narrow, by a few tenths of an eV or, in the widest, by over 2 eV, so levels may lie further from one edge or both than is given, and one just inside the true gap may be missed.", "The remaining notes are on the crystal's structure and ground state.", "The crystal's relaxation began in space group P1 with 20 atoms in the primitive cell, and ended within 0.03 Å of the higher symmetry of space group P-1.", "The crystal lies 10 meV per atom above another structure of this formula, one built by analogy with a form of GdBO₃, in space group C2/c."], "on_the_method": {"known_error": "Twenty donors' levels were 0.13 eV from measured ones on average, but the eight deeper than 0.1 eV were 0.3 off and the worst 1.2."}}, "run_times": {"this_property": ["Our DFT code, r²SCAN single point (20 atoms, 48 k-points): 20 s on 4 vCPUs (Intel Xeon).", "Our DFT code, HSE06 single point with band energies (20 atoms, 3×3×3 k-mesh, bands at 4 k-points): 2.5 min on 16 vCPUs (Intel Xeon).", "Our DFT code, r²SCAN single point with band energies (20 atoms, 100 k-points, bands at 4 k-points): 6 s on 16 vCPUs (AMD EPYC).", "Our DFT code, r²SCAN DFPT Γ-point phonons, permittivity and Born charges with their ground state (20 atoms, 48 k-points): 15 min on 16 vCPUs (AMD EPYC).", "pydefect, finite-size charge corrections, 29 runs: 2 to 5 s each on 4 vCPUs, summing to 75 s.", "Its runs, timed or not, include those on the perfect crystal, and the semilocal search for the defect's structures."]}}